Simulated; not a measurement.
{"formula": "Zr6GaSb2", "space_group": "P-62m", "property": "optical response and colour of a metal", "method": {"name": "r²SCAN", "program": "dft", "known_error": "In our tests on 21 metals, its reflectance near 633 nm missed the measured one by 4 percentage points in the median, but by 19 to 28 in copper, TiN and AuAl₂, and in an earlier test by 38 in VN."}, "notes": ["The spectrum is that of independent particles, without local fields or spin–orbit coupling. The free electrons' damping isn't calculated, but taken as 0.1 eV. The transitions between bands are smeared by 0.1 eV, and their lifetimes, which would smooth peaks and dips, are left out.", "A reflectance is a flat surface's at normal incidence, and the colour is that of its mirror reflection in daylight. They and ε are means over polarisations. The film is free-standing and has that mean ε, and the sunlight is AM1.5G. The sphere is far smaller than the wavelength, and a value for a range is a mean over photon energy. The dip is the lowest clear local minimum from 390 to 750 nm, and its place is only rough.", "The lowest plasmon is taken as the first energy at which ε₁ rises through zero with an ε₂ under 2, or under 5 if that zero is sharp. The strongest peak of energy loss can lie far higher. Over 8 eV ε₁ often grazes zero, so the plasmon can be many eV wide, and another zero could have counted. Its energy hasn't been tested against measurement."], "structure": {"cell": {"a": 7.634, "c": 3.93}, "sites": [["Zr", "3f", 0.4022, 0, 0], ["Zr", "3g", 0.7555, 0, 0.5], ["Ga", "1a", 0, 0, 0], ["Sb", "2d", "1/3", "2/3", 0.5]], "relaxed_in": "r²SCAN", "starting_structure": "a calculated one from the Alexandria database"}, "values": {"unscreened_plasma_energy_of_free_electrons_eV": 2.11, "least_unscreened_plasma_energy_over_polarisations_eV": 1.37, "polarisation_of_plasmon_and_onset": "along c", "lowest_plasmon_eV": 16.67, "interband_onset_eV": null, "reflectance_percent": {"450 nm": 43, "550 nm": 48, "633 nm": 60, "650 nm": 59}, "permittivity_at_633_nm": {"ε1": -4.4, "ε2": 23}, "dip_in_reflectance": {"wavelength_nm": 480, "reflectance_percent": 40}, "interband_ε2": {"0.5 eV": 36, "0.75 eV": 35, "1 eV": 32, "1.25 eV": 34, "1.5 eV": 33, "2 eV": 21, "3 eV": 16, "5 eV": 7.2}, "plasmonic_quality_−ε1/ε2_at_633_nm": 0.19, "colour_CIELAB": {"L*": 76, "a*": 8, "b*": 8, "C*": 11}, "sunlight_absorbed_by_an_opaque_piece_percent": 46, "daylight_through_a_10_nm_film_percent": 30, "width_of_hyperbolic_range_eV": 0.0, "absorption_of_a_small_sphere_in_water_um2_per_um3": {"400 to 700 nm": 15, "700 to 1350 nm": 3.9}, "mean_interband_ε2_from_800_to_2500_nm": 34}, "ground_state": {"method": "r²SCAN", "program": "dft", "energy_above_hull_meV_per_atom": 0, "magnetic_order": "none"}, "notes_on_the_results": {"notes": ["The free electrons' plasma energy is 2.11 eV (1.4 across c and 3.1 along c). The plasmon is given for light polarised along c, where the crystal conducts best. That polarisation's ε₁ first rises through zero at 0.49 eV, but with an ε₂ of 26 that is too damped to count as a plasmon. The lowest zero that is sharp, or has little loss, is the plasmon at 16.67 eV.", "Up to 8 eV, the mean ε₂ of the transitions between bands has local peaks of 16 at 3.0 eV and 9.5 at 7.0 eV. For light polarised along c, the ε₂ of the transitions between bands is already over 1 at 0.3 eV, the lowest energy that is looked at, so no onset is given. A clear window, in which it stays under 1 just above the plasmon, is looked for only where the plasmon lies under 5 eV.", "At 633 nm, depending on the polarisation, it reflects 61% across c and 57% along c, a contrast of 3 points by the unrounded values.", "Between 0.5 and 5 eV, a small sphere of it in water absorbs with its most prominent peak at 2.40 eV, where its cross-section for each volume is 19 μm² per μm³ and ε is 0.62 + 11i for the polarisation that absorbs most. By 5 eV that cross-section has risen further, to 62. The sphere's plasmon needs ε₁ near −3.5 and a small ε₂.", "From 3.88 eV to 4.27 eV, ε₁ is negative for one polarisation and positive for another, and that is the widest of several such stretches. But to count as hyperbolic it has to be larger in size than ε₂ in both, and no such range is 0.05 eV wide. Within that stretch it comes nearest at 3.91 eV, where ε is −1.6 + 17i across c and 0.95 + 12i along c."]}, "run_times": {"this_property": ["r²SCAN single point with independent-particle optics (9 atoms, 396 k-points, 145 bands, k·p interpolation between the k-points): 99 s on 4 vCPUs (AMD EPYC)."]}}